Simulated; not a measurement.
{"series": "Knocking N, kicked with any ligands of its own, off bare cubic TaN(100), along the normal, after a modification (4 in the cell, or 5.2 per nm²)", "what_changes": "the modifier, and with it the site", "about": "These values are gathered from the members' own records, and the series may have further members that aren't given here. A pair of members is compared in the methods that have both. The methods disagree on it if two put it in opposite orders, each by more than any stated margin, and it's otherwise too close to tell if one is within that margin. Signs are counted likewise. A percentage is null where the mean size is within the margin. Agreement between methods doesn't show that they're right.", "quantities": [{"quantity": "the least kick that takes it off, in eV", "methods_and_checks": ["Molecular dynamics in r²SCAN in VASP, on few k-points, with each threshold found to within 3%. Where surfaces are compared, each has one site, chosen for its few bonds to the host, and beside a foreign atom if any is. It needn't be the easiest site. A group's atoms all get the same velocity, and the threshold for a recoil of just one of them could be quite different. A sample was searched again in other functionals. Three thresholds in r²SCAN were checked against electron-beam damage. A threshold's largest part is the energy to free an atom, which was checked by 24 elements' cohesive energies, without zero-point or spin–orbit terms. In r²SCAN those are a mean of 0.36 eV (6%) off, and the differences between elements 0.51 eV (25%), of which 94% have the right sign. The three thresholds meet the marks that were set beforehand, and those differences miss theirs, of 20%. Neither check has a surface of this sort, so it's unchecked."], "members": [{"member": "N replaced by O: N from atom 41, with 4 bonds to Ta", "note": "It probably has to squeeze past another atom. After a weaker kick it comes back while moving fast sideways, and might then bounce off. Its own record lists doubts.", "r²SCAN": 10.9}, {"member": "added O: N from atom 57, with 3 bonds to Ta", "note": "After a weaker kick it comes back while moving fast sideways, and might then bounce off. Its own record lists doubts.", "r²SCAN": 9.88}]}, {"quantity": "the frozen removal energy, in eV", "methods_and_checks": ["In VASP, on few k-points. The energy to take the kicked atoms far away with every atom frozen, theirs and the slab's, as single points on the r²SCAN structure. The slab and the free atoms are each neutral, and each the lowest that a few starting spins led to. The other methods start from r²SCAN's electronic states, and only rVV10 has long-range dispersion. Nothing relaxes, so it's more than a desorption energy. It can't be measured."], "members": [{"member": "N replaced by O: N from atom 41, with 4 bonds to Ta", "note": "Its own record lists doubts.", "r²SCAN": 8.66, "r²SCAN+rVV10": 8.8, "PBEsol": 9.3, "RPBE": 8.09}, {"member": "added O: N from atom 57, with 3 bonds to Ta", "note": "Its own record lists doubts.", "r²SCAN": 8.06, "r²SCAN+rVV10": 8.18, "PBEsol": 8.73, "RPBE": 7.74}], "agreement": {"margin": 0.1, "all methods": {"on_each_member's_sign": {"agree": 2, "disagree": 0}, "on_each_pair's_order": {"agree": 1, "disagree": 0}}, "r²SCAN+rVV10 against r²SCAN": {"on_each_member's_sign": {"agree": 2, "disagree": 0}, "on_each_pair's_order": {"agree": 1, "disagree": 0}, "mean_difference": 0.13, "mean_absolute_difference_as_percent_of_the_mean_size": 1.6, "mean_absolute_difference_in_changes_between_members_as_percent_of_their_mean_size": 3.3}, "PBEsol against r²SCAN": {"on_each_member's_sign": {"agree": 2, "disagree": 0}, "on_each_pair's_order": {"agree": 1, "disagree": 0}, "mean_difference": 0.655, "mean_absolute_difference_as_percent_of_the_mean_size": 7.8, "mean_absolute_difference_in_changes_between_members_as_percent_of_their_mean_size": 5.0}, "RPBE against r²SCAN": {"on_each_member's_sign": {"agree": 2, "disagree": 0}, "on_each_pair's_order": {"agree": 1, "disagree": 0}, "mean_difference": -0.445, "mean_absolute_difference_as_percent_of_the_mean_size": 5.3, "mean_absolute_difference_in_changes_between_members_as_percent_of_their_mean_size": 41.7}}}]}